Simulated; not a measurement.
{"formula": "W2SeS3", "space_group": "P-6m2", "property": "point defect", "of": {"defect": "Se vacancy"}, "method": {"name": "r²SCAN+rVV10 supercell at one k-point, searched from several starting structures in PBEsol, corrected for its size, and set against HSE06's band edges", "program": "VASP 6.6.1, with our DFT code for the band edges and the permittivity, and pydefect 0.10.1 for the correction", "known_error": "Seven anion vacancies' levels were 0.6 eV from measured ones on average; formation energies were 0.5 eV off for Schottky and Frenkel pairs, nearly all in halides, and a like calculation of neutral oxygen vacancies was 0.8 eV off."}, "notes": ["The remaining notes are on the crystal's structure and ground state.", "With spin–orbit coupling a gap in r²SCAN+rVV10 is usually too narrow, so it needn't be nearer the real one than the gap without."], "caution": "Some of these results are doubtful; see the notes after them.", "values": {"host_band_gap_eV": 1.43, "stable_charges": [0], "transition_levels": [], "formation_energy_with_fermi_level_at_valence_band_top_eV": {"0": 1.61, "-1": 3.1}, "formation_energy_with_fermi_level_in_mid_gap_eV": 1.61, "growth_for_these_energies": {"favours_the_defect": "most", "chemical_potentials_from_elements_at_0_K_eV": {"Se": -0.92}, "in_equilibrium_with": ["the phases into which the crystal would decompose, in its place", "elemental W", "solid WS₂ from the Materials Project"]}, "opposite_growth": {"chemical_potentials_from_elements_at_0_K_eV": {"Se": 0.0}, "in_equilibrium_with": ["the phases into which the crystal would decompose, in its place", "elemental Se"], "adds_to_formation_energy_eV": 0.92}}, "structure": {"cell": {"a": 3.2, "c": 25.322}, "sites": [["W", "1a", 0, 0, 0], ["W", "1b", 0, 0, 0.5], ["W", "2h", "1/3", "2/3", 0.2457], ["Se", "2h", "1/3", "2/3", 0.4328], ["S", "2g", 0, 0, 0.1844], ["S", "2g", 0, 0, 0.307], ["S", "2h", "1/3", "2/3", 0.0613]], "relaxed_in": "r²SCAN+rVV10", "starting_structure": "a calculated one from the Alexandria database"}, "ground_state": {"method": "r²SCAN+rVV10", "program": "our DFT code", "energy_above_hull_meV_per_atom": 10, "magnetic_order": "none"}, "notes_on_the_results": {"notes": ["Charges from +2 to −2 were calculated, in a supercell of 108 atoms whose images lie 9.6 Å apart. There, at one mean-value k-point, away from Γ, VASP relaxed nine defect structures with PBEsol, and then, with r²SCAN+rVV10, the best at each charge that the defect held. A relaxation stops, often at its first step in the second functional, once it is predicted to gain under 4 meV more in the first or 8 meV in the second, and that gain is counted. One that runs out of steps may have up to 50 meV left. The size correction (after Kumagai and Oba) uses a static permittivity taken as 5.7 to 13.7 by axis. In our DFT code's perturbation theory with r²SCAN a polar vibration is too near zero in frequency to fix the permittivity, and that vibration is taken as real and very soft.", "Aligned by the mean electrostatic potential, HSE06's valence-band top lies 0.22 eV below r²SCAN+rVV10's, and its conduction-band bottom 0.11 eV above r²SCAN+rVV10's, whose gap is 1.09 eV with the supercell's settings. These values leave out spin–orbit coupling, which narrows the ground state's gap by 0.18 eV. Unless it is said below, a deep level stays put while those edges move, so its depth changes by that edge's shift.", "The defect is neutral at every Fermi level, with no level in the gap. No negative state was found to be stable in the gap (though the crossing (0/−1) lies only 0.06 eV inside the conduction band).", "At a charge of 0, its 3 nearest W (at first 2.51 Å away) move about 0.05 Å inwards.", "These energies put the crystal 10 meV per atom above its competing phases of other formulas, which is within the functional's error, so it is taken as level with them, which narrows the chemical potentials' range or fixes them.", "These further numbers aren't settled. A state at a charge of −2 isn't counted, since a carrier is too loosely held for this method to be trusted on its energy. If it is counted, then by r²SCAN+rVV10's own states, at 0, −1 and −2, (0/−2) lies 0.15 eV below the conduction-band bottom. A carrier in a wide orbital is counted from its band edge there, and moves with it from r²SCAN to HSE06. The energy of so spread an electron depends on the cell. At its one k-point, the perfect crystal's lowest empty level lies 0.35 eV above the conduction-band bottom.", "At a charge of −1, where it isn't stable, the last carriers may be the band's own, which only so small a cell holds near the defect.", "The remaining notes are on the crystal's structure and ground state.", "The crystal's relaxation began in space group P3m1 with 12 atoms in the primitive cell, and ended within 0.03 Å of the higher symmetry of space group P-6m2.", "At its size, the gap in r²SCAN+rVV10 is typically 20 to 40% too narrow, by our tests, and can be under half the real one."]}, "run_times": {"this_property": ["Our DFT code, r²SCAN single point, 2 runs (12 atoms): 8 s (49 k-points) and 22 s (288 k-points) on 4 vCPUs (AMD EPYC).", "Our DFT code, r²SCAN single point with band energies, 3 runs (12 atoms): from 9 s (49 k-points, bands at 6 k-points) to 18 s (49 k-points, bands at 53 k-points) on 4 vCPUs (AMD EPYC), summing to 43 s.", "Our DFT code, HSE06 single point with band energies (12 atoms, 162 k-points, bands at 1 k-point): 2.2 min on 16 vCPUs (AMD EPYC).", "Our DFT code, r²SCAN DFPT Γ-point phonons, permittivity and Born charges with their ground state (12 atoms, 200 k-points, further k-points of its own for the field's response): 80 s on 16 vCPUs (AMD EPYC).", "pydefect, finite-size charge corrections, 9 runs: 2 to 4 s each on 4 vCPUs (AMD EPYC), summing to 29 s.", "Its runs, timed or not, include those on the perfect crystal, and any on an element, but not those behind its hull of competing phases."]}}